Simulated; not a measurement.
{"formula": "Al5Sb3Te3", "space_group": "Pmm2", "property": "relaxed structure and formation energy", "method": {"name": "r²SCAN+rVV10", "program": "dft", "known_error": "On compounds with a large volume per atom in our tests, it missed measured formation enthalpies by 0.06 eV per atom and volumes by 1.7% on average. Its competing phases and elements may have used any of our builds. Put on one zero, their energies agreed within 0.13 meV per atom in nine of ten, but about one magnetic run in fifty ended in another state."}, "notes": ["A learned potential took the relaxation's first steps, and DFT finished it. No distortion of lower symmetry was looked for, except any that an order of spins or orbitals brings, so the crystal may be unstable against one.", "The values with spin–orbit coupling rest on a further run, with no atom moved. All the others leave it out.", "The hull is built from a list of measured and predicted phases of these elements, in the same method. Most of those were relaxed by a learned potential and then loosely by DFT, which in a few left the potential's cell as it was.", "A label such as Al1 counts that element's sites, in the structure's order.", "The formation energy is relative to fcc Al, rhombohedral Sb and trigonal Te.", "Our list of phases has no other structure of this formula, so none was compared.", "Without spin–orbit coupling, a narrow gap in r²SCAN+rVV10 of a compound of Sb, Te, Hg or Tl can be too wide as well as too narrow."], "structure": {"cell": {"a": 4.283, "b": 12.847, "c": 6.114}, "sites": [["Al", "1a", 0, 0, 0], ["Al", "2g", 0, 0.342, 0.0114], ["Al", "2h", 0.5, 0.1699, 0.5034], ["Sb", "1c", 0.5, 0, 0.2555], ["Sb", "2g", 0, 0.1724, 0.7588], ["Te", "1b", 0, 0.5, 0.757], ["Te", "2h", 0.5, 0.3457, 0.2786]], "relaxed_in": "r²SCAN+rVV10", "before_relaxation": {"source": "a calculated one from the Alexandria database", "space_group": "Pmm2", "cell": {"a": 4.334, "b": 13.007, "c": 6.217}, "sites": [["Al", "1a", 0, 0, 0], ["Al", "2g", 0, 0.3409, 0.0131], ["Al", "2h", 0.5, 0.1694, 0.5034], ["Sb", "1c", 0.5, 0, 0.255], ["Sb", "2g", 0, 0.1722, 0.7584], ["Te", "1b", 0, 0.5, 0.7647], ["Te", "2h", 0.5, 0.3444, 0.2784]]}}, "values": {"formation_energy_eV_per_atom": -0.362, "energy_above_hull_meV_per_atom": 7, "cohesive_energy_eV_per_atom": 3.51, "band_gap_eV": 1.17, "gap_is_direct": false, "least_direct_gap_eV": 1.2, "density_g_per_cm3": 4.36, "volume_Å3_per_atom": 30.59, "magnetic_order": "none", "formation_energy_with_spin_orbit_eV_per_atom": -0.356, "band_gap_with_spin_orbit_eV": 1.13, "least_direct_gap_with_spin_orbit_eV": 1.15, "dimensions_of_bonding": 3, "is_polar": true, "nearest_neighbours_Å": {"Al–Te": 2.56, "Al–Sb": 2.65}, "neighbours": {"Al1": "4 Sb (2 at 2.65 and 2 at 2.66 Å) [tetrahedron]", "Al2": "3 Te (1 at 2.56 and 2 at 2.69 Å) and 1 Sb at 2.67 Å [AlTe₃Sb tetrahedron, angles 105 to 111°]", "Al3": "1 Te at 2.64 Å and 3 Sb (2 at 2.65 and 1 at 2.66 Å) [AlTeSb₃ tetrahedron, angles 107 to 114°]", "Sb1 and Sb2": "4 Al at 2.65 to 2.67 Å [tetrahedron]", "Te1": "2 Al at 2.56 Å (105° apart)", "Te2": "3 Al (1 at 2.64 and 2 at 2.69 Å) [TeAl₃ trigonal pyramid]"}, "lowest_mixture_of_other_formulas": [{"formula": "AlSb", "space_group": "F-43m", "share_of_atoms": 0.545, "formation_energy_eV_per_atom": -0.238, "structure_is_from": "the Materials Project"}, {"formula": "Al2Te3", "space_group": "P2_1/c", "share_of_atoms": 0.455, "formation_energy_eV_per_atom": -0.526, "structure_is_from": "the Materials Project"}], "energy_above_that_mixture_meV_per_atom": 7}, "notes_on_the_results": {"notes": ["Through its 3 Te, Al2 shares corners with 5 Al (Al–Te–Al 105 to 107°). Through its 1 Te, Al3 shares corners with 2 Al (Al–Te–Al 107°). That count leaves out Sb.", "The relaxed crystal is itself among the listed phases, one from Alexandria.", "No moments survive from a start with parallel spins.", "The band gap is indirect, from Γ to the zone-boundary point k = (0, 0.5, 0.5). The least direct gap lies at Γ. Here k is in the reciprocal axes of the conventional cell."]}, "run_times": {"relaxation_and_ground_state": ["The learned potential PET-MAD, first guess at the structure, which DFT may not use (11 atoms): 10 s on 4 vCPUs (Intel Xeon).", "r²SCAN+rVV10 single point, 3 runs (11 atoms): from 9 s (24 k-points) to 34 s (120 k-points) on 4 vCPUs, summing to 54 s.", "r²SCAN+rVV10 relaxation (11 atoms, 24 k-points, 5 steps): 15 s on 4 vCPUs (AMD EPYC 9R45).", "r²SCAN+rVV10 single point with band energies (11 atoms, 30 k-points, bands at 72 k-points): 39 s on 4 vCPUs (Intel Xeon 6975P-C).", "r²SCAN+rVV10 single point with band energies (11 atoms, 30 k-points, bands at 27 k-points): 3 s on one H100 GPU.", "r²SCAN+rVV10 single point with band energies, 2 runs (11 atoms, 30 k-points): 4 s (bands at 10 k-points) and 5 s (bands at 8 k-points) on 16 vCPUs (AMD EPYC).", "r²SCAN+rVV10+SOC single point with band energies (11 atoms, 24 k-points, bands at 12 k-points): 66 s on 16 vCPUs (Intel Xeon).", "Together these used 28 vCPU-minutes and 3 s of an H100."]}}